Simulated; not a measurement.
{"material": "amorphous Si₇₁B₁₃Al₈Sr₈ oxynitride with 62% N", "family": "silicate glasses and oxynitrides", "design": {"base": "Si", "second": "Al", "second_percent": 8, "third": "B", "third_percent": 13, "fourth": "Sr", "fourth_percent": 8, "nitrogen": 62}, "nominal_atomic_percent": {"Al": 3.35, "B": 5.45, "N": 36.01, "O": 22.07, "Si": 29.76, "Sr": 3.35}, "method": "One cell of this glass, which learned potentials quenched from the melt and DFT then relaxed. One cell's values scatter about the glass's. Springs kept the hot anions from pairing. So fast a quench leaves more disorder than a real glass has, and the composition may really crystallise or unmix. VASP then calculated the cells in r²SCAN+rVV10 at one k-point, without spin. A cell counts as relaxed if no force is over 0.15 eV/Å. A learned potential proposes how the ions follow a strain or a field, and directions in which it slides are pinned. That can leave one cell's modulus a fifth too high. The moduli are Voigt's averages, an upper bound. Neighbours are counted within 1.32 times the cation's usual distance to its three nearest anions, and their means are over the cations. The mean bond length averages each kind of bond's median. The formation energy is from the elements' crystals and molecules, whose runs had their own cutoff and k-meshes, with no correction. The electrons' responses are plain r²SCAN's. The spectrum is of independent electrons on a finer mesh, with the empty bands raised by HSE06's shift. Tauc's line is fitted where α is 30,000 to 200,000 per cm, and no gap is given where it ends well below the cells' lowest transitions. The index is at 633 nm, from ε∞ in a finite field, with that spectrum's dispersion.", "check_against_measurements": {"summary": "Against measurements on dense films and bulk glasses of oxides and oxynitrides, this method's mean error, and its root-mean-square error in a change, were: density 1% low and 5% (45 cases); Young's modulus 18% low and 21% (29 cases); index 1% high and 3% (34 cases); dielectric constant κ 3% low and 37% (76 cases); Tauc gap 13% low and 23% (31 cases, and 1 with no value). Over amorphous materials of all sorts, they were 1% high and 2% for 50 bond lengths, and 1% high and 13% for 53 coordination numbers. No formation energy or thermal conductivity was compared.", "properties": {"density": {"bar": "met", "least_change_taken_as_resolved": "12%"}, "Young's modulus": {"bar": "missed, with an error in a change of 21% (23% among films), against a bar of 11% and 64% for predicting no change", "least_change_taken_as_resolved": "26%"}, "refractive index": {"bar": "missed, with an error in a change of 4.1% among films, against a bar of 3.5% and 19% for predicting no change", "least_change_taken_as_resolved": "7%"}, "dielectric constant κ": {"bar": "missed, with an error in a change of 37% (45% among films), against a bar of 15% and 90% for predicting no change", "least_change_taken_as_resolved": "45%"}, "Tauc gap": {"bar": "missed, with an error in a change of 23%, against a bar of 9% and 39% for predicting no change", "least_change_taken_as_resolved": "26%"}, "mean bond length": {"bar": "missed, with an error in a change of 2.7% among films, against a bar of 2% and 22% for predicting no change", "least_change_taken_as_resolved": "4%"}, "mean coordination number": {"bar": "missed, with an error in a change of 13% (15% among films), against a bar of 10% and 69% for predicting no change", "least_change_taken_as_resolved": "17%"}}}, "caution": "Some of these results are doubtful; see the notes after them.", "atoms_in_the_cell": {"Al": 3, "B": 5, "N": 36, "O": 22, "Si": 30, "Sr": 4}, "density_g_per_cm3": 3.009, "youngs_modulus_gpa": 139.223, "mean_coordination": 4.19, "mean_bond_length_angstrom": 1.867, "formation_energy_ev_per_atom": -1.761, "static_dielectric_constant": 8.449, "refractive_index": 1.848, "tauc_gap_ev": 4.625, "bulk_modulus_gpa": 106.568, "shear_modulus_gpa": 54.288, "electronic_dielectric_constant": 3.333, "hse06_gap_between_levels_at_gamma_ev": 4.533, "failures": [], "structure_from_the_learned_potential": {"cubic_cell_side_angstrom": 10.653, "positions_angstrom": {"Al": [[0.368, 6.336, 9.73], [4.436, 1.758, 2.3], [5.435, 8.047, 10.304]], "B": [[6.515, 1.677, 4.397], [4.962, 10.266, 4.397], [0.859, 4.873, 6.462], [6.587, 9.619, 8.543], [0.797, 7.061, 7.304]], "N": [[0.753, 7.761, 6.099], [0.66, 6.877, 1.079], [4.6, 10.303, 5.717], [2.813, 5.33, 1.307], [7.288, 7.526, 3.869], [8.517, 4.2, 8.061], [0.663, 4.03, 2.574], [5.12, 5.798, 3.335], [6.532, 3.171, 4.536], [9.46, 2.847, 4.867], [5.433, 9.525, 0.735], [4.044, 6.922, 9.852], [6.239, 0.235, 9.023], [1.282, 9.585, 0.789], [1.494, 7.361, 8.576], [5.104, 9.11, 3.48], [1.659, 6.762, 3.343], [7.49, 0.841, 4.863], [4.223, 3.435, 3.012], [9.95, 4.782, 10.379], [9.322, 0.794, 6.942], [1.007, 1.118, 2.822], [8.479, 6.41, 1.582], [4.999, 4.677, 0.541], [5.134, 7.384, 5.68], [7.401, 5.859, 9.868], [9.649, 7.64, 9.936], [0.427, 5.154, 5.115], [5.296, 1.829, 0.628], [6.916, 8.456, 9.357], [8.992, 2.097, 9.602], [7.541, 3.569, 0.735], [10.253, 10.301, 9.245], [0.088, 5.681, 7.486], [3.425, 0.268, 2.014], [8.763, 4.788, 3.496]], "O": [[5.37, 1.004, 3.746], [6.063, 3.444, 9.125], [1.564, 0.374, 5.418], [6.487, 9.264, 7.17], [8.475, 6.988, 7.61], [3.901, 8.696, 7.808], [9.775, 7.283, 3.957], [6.061, 5.532, 7.576], [1.498, 1.902, 0.621], [3.506, 6.162, 7.338], [1.174, 9.216, 3.4], [4.634, 4.551, 5.697], [7.589, 0.694, 0.778], [1.87, 4.053, 6.792], [9.472, 9.034, 1.298], [9.609, 2.153, 1.626], [9.819, 0.002, 4.414], [2.978, 2.053, 8.125], [8.103, 5.193, 5.824], [0.525, 3.071, 8.643], [3.258, 8.2, 1.789], [2.702, 4.499, 9.354]], "Si": [[1.645, 8.206, 2.159], [3.181, 7.317, 8.431], [6.05, 0.379, 0.045], [8.096, 7.308, 9.199], [5.621, 7.409, 4.0], [10.468, 9.434, 10.592], [9.4, 0.837, 8.546], [3.602, 5.349, 10.437], [8.457, 6.463, 3.331], [2.101, 3.362, 8.281], [8.071, 3.908, 4.763], [0.827, 0.022, 4.092], [4.259, 4.887, 2.098], [1.373, 5.592, 2.127], [9.045, 5.506, 7.111], [0.544, 2.439, 1.887], [9.734, 3.594, 9.168], [4.261, 9.458, 1.99], [9.654, 7.416, 0.997], [9.079, 1.219, 5.341], [0.595, 6.858, 4.665], [4.987, 8.899, 6.531], [10.312, 4.122, 3.988], [6.964, 4.726, 8.639], [4.868, 5.921, 6.538], [1.844, 0.445, 1.453], [5.155, 4.218, 4.193], [8.433, 2.09, 0.551], [8.371, 5.084, 0.455], [5.914, 3.329, 0.145]], "Sr": [[1.795, 10.415, 7.547], [5.229, 1.743, 7.248], [8.773, 8.825, 5.939], [7.678, 9.894, 2.801]]}}, "structure_relaxed_by_dft": {"cubic_cell_side_angstrom": 10.642, "positions_angstrom": {"Al": [[0.353, 6.296, 9.683], [4.43, 1.755, 2.298], [5.432, 8.03, 10.289]], "B": [[6.513, 1.672, 4.38], [4.949, 10.26, 4.392], [0.872, 4.869, 6.466], [6.583, 9.62, 8.529], [0.802, 7.078, 7.31]], "N": [[0.75, 7.777, 6.104], [0.66, 6.869, 1.096], [4.574, 10.293, 5.708], [2.815, 5.325, 1.309], [7.28, 7.529, 3.872], [8.505, 4.2, 8.045], [0.684, 4.021, 2.579], [5.123, 5.795, 3.332], [6.533, 3.17, 4.53], [9.455, 2.837, 4.855], [5.436, 9.512, 0.741], [4.046, 6.902, 9.839], [6.22, 0.238, 9.015], [1.283, 9.571, 0.775], [1.491, 7.379, 8.584], [5.097, 9.1, 3.48], [1.667, 6.757, 3.352], [7.483, 0.828, 4.849], [4.224, 3.433, 3.01], [9.935, 4.77, 10.366], [9.299, 0.781, 6.933], [1.003, 1.104, 2.805], [8.461, 6.41, 1.583], [4.993, 4.665, 0.538], [5.124, 7.38, 5.68], [7.393, 5.855, 9.855], [9.645, 7.635, 9.93], [0.43, 5.156, 5.125], [5.287, 1.822, 0.63], [6.913, 8.456, 9.342], [8.969, 2.092, 9.588], [7.532, 3.563, 0.744], [10.24, 10.283, 9.223], [0.091, 5.677, 7.498], [3.421, 0.264, 2.014], [8.775, 4.792, 3.496]], "O": [[5.367, 1.0, 3.737], [6.062, 3.434, 9.115], [1.548, 0.399, 5.406], [6.488, 9.271, 7.148], [8.472, 6.996, 7.599], [3.913, 8.697, 7.818], [9.768, 7.284, 3.959], [6.037, 5.53, 7.573], [1.516, 1.903, 0.615], [3.478, 6.169, 7.329], [1.168, 9.203, 3.393], [4.617, 4.553, 5.688], [7.585, 0.691, 0.775], [1.876, 4.04, 6.795], [9.465, 9.026, 1.295], [9.611, 2.155, 1.616], [9.803, 10.636, 4.402], [2.97, 2.023, 8.13], [8.09, 5.198, 5.813], [0.515, 3.043, 8.626], [3.26, 8.186, 1.784], [2.684, 4.48, 9.35]], "Si": [[1.643, 8.194, 2.151], [3.176, 7.32, 8.436], [6.043, 0.376, 0.05], [8.086, 7.308, 9.193], [5.613, 7.41, 4.004], [10.457, 9.41, 10.565], [9.378, 0.832, 8.538], [3.596, 5.338, 10.425], [8.449, 6.466, 3.332], [2.094, 3.337, 8.28], [8.072, 3.909, 4.752], [0.818, 0.022, 4.078], [4.263, 4.884, 2.096], [1.383, 5.587, 2.135], [9.035, 5.512, 7.101], [0.555, 2.435, 1.882], [9.718, 3.584, 9.15], [4.261, 9.445, 1.989], [9.65, 7.403, 1.004], [9.068, 1.212, 5.334], [0.603, 6.866, 4.669], [4.984, 8.9, 6.525], [10.32, 4.116, 3.993], [6.954, 4.724, 8.624], [4.845, 5.922, 6.536], [1.847, 0.436, 1.436], [5.153, 4.215, 4.191], [8.426, 2.091, 0.551], [8.359, 5.077, 0.459], [5.909, 3.32, 0.147]], "Sr": [[1.773, 10.371, 7.522], [5.21, 1.727, 7.25], [8.738, 8.824, 5.918], [7.684, 9.885, 2.785]]}}, "notes_on_the_results": {"known_limit": "Over the 6 cells of amorphous Si₇₁B₁₃Al₈Sr₈ oxynitride with 62% N, 3 of the 33 B atoms have only two neighbours. The learned potential's fast quench often leaves such atoms, so boron's coordination here, and the properties that depend on it, needn't be a real glass's."}, "run_times": ["melt and quench on the learned potential PET-MAD-S 1.6 (with VASP's single points, to correct its pressure), 6 runs (98 to 103 atoms): 6,664 to 6,924 s each on 4 vCPUs (AMD EPYC).", "r²SCAN+rVV10 relaxation in VASP, 6 runs (98 to 103 atoms): 369 to 1,473 s each on 16 vCPUs (AMD EPYC).", "r²SCAN response to a field in VASP, 4 runs (100 to 103 atoms): 709 to 1,687 s each on 16 vCPUs (AMD EPYC).", "r²SCAN+rVV10 force constants in VASP, 4 runs (100 to 103 atoms): 497 to 625 s each on 16 vCPUs (AMD EPYC).", "r²SCAN+rVV10 elastic constants in VASP, 6 runs (98 to 103 atoms): 893 to 1,171 s each on 16 vCPUs (AMD EPYC).", "HSE06 levels in VASP, 4 runs (100 to 103 atoms): 98 to 254 s each on 16 vCPUs (AMD EPYC).", "r²SCAN optical spectrum in VASP, 4 runs (100 to 103 atoms): 520 to 845 s each on 16 vCPUs (AMD EPYC)."]}